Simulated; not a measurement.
{"formula": "Sc2O2S", "space_group": "P6_3/mmc", "property": "point defect", "of": {"defect": "S vacancy"}, "method": {"name": "r²SCAN supercell at one k-point, searched from several starting structures in PBEsol, corrected for its size, and set against HSE06's band edges", "program": "VASP 6.6.1, with our DFT code for the band edges and the permittivity, and pydefect 0.10.1 for the correction", "known_error": "Seven anion vacancies' levels were 0.6 eV from measured ones on average; formation energies were 0.5 eV off for Schottky and Frenkel pairs, nearly all in halides, and a like calculation of neutral oxygen vacancies was 0.8 eV off."}, "notes": ["Charges from +2 to 0 were calculated, in a supercell of 90 atoms whose images lie 10.6 Å apart. There, at one mean-value k-point, away from Γ, VASP relaxed five defect structures with PBEsol, and then, with r²SCAN, the best at each charge that the defect held. A relaxation stops, often at its first step in the second functional, once it is predicted to gain under 4 meV more in the first or 8 meV in the second, and that gain is counted. One that runs out of steps may have up to 50 meV left. The size correction (after Kumagai and Oba) uses a static permittivity of 15.2 to 19.6 by axis.", "The remaining notes are on the crystal's structure and ground state.", "The gap in r²SCAN is typically 20 to 30% too narrow, by our tests."], "caution": "Some of these results are doubtful; see the notes after them.", "values": {"host_band_gap_eV": 3.18, "stable_charges": [2, 1, 0], "further_charges_may_be_stable": true, "transition_levels": [{"charges": "+2/+1", "above_valence_band_eV": 1.67, "below_conduction_band_eV": 1.52}, {"charges": "+1/0", "above_valence_band_eV": 2.25, "below_conduction_band_eV": 0.93}], "formation_energy_with_fermi_level_at_valence_band_top_eV": {"+2": -2.59, "+1": -0.92, "0": 1.33}, "formation_energy_with_fermi_level_in_mid_gap_eV": 0.6, "growth_for_these_energies": {"favours_the_defect": "most", "chemical_potentials_from_elements_at_0_K_eV": {"S": -2.93}, "in_equilibrium_with": ["solid Sc₂O₃ from the Materials Project", "solid Sc₅S₆ from Alexandria"]}, "opposite_growth": {"chemical_potentials_from_elements_at_0_K_eV": {"S": 0.0}, "in_equilibrium_with": ["elemental S"], "adds_to_formation_energy_eV": 2.93}, "unpaired_electrons": {"+2": 0, "+1": 1, "0": 0}, "capture_of_a_carrier": {"charge_before": 1, "captures": "hole", "zero_phonon_line_eV": 1.66, "relaxation_energy_eV": 0.68, "mean_phonon_energy_meV": 53, "huang_rhys_factor": 12.8, "classical_barrier_to_nonradiative_capture_eV": 0.36, "emission_peak_if_radiative_eV": 0.99, "emission_width_at_300_K_eV": 0.51}}, "structure": {"cell": {"a": 3.528, "c": 12.543}, "sites": [["Sc", "4f", "1/3", "2/3", 0.1065], ["O", "4f", "1/3", "2/3", 0.5652], ["S", "2b", 0, 0, 0.25]], "relaxed_in": "r²SCAN", "starting_structure": "a measured one from the Crystallography Open Database"}, "ground_state": {"method": "r²SCAN", "program": "our DFT code", "energy_above_hull_meV_per_atom": 0, "magnetic_order": "none"}, "notes_on_the_results": {"notes": ["Aligned by the mean electrostatic potential, HSE06's valence-band top lies 0.35 eV below r²SCAN's, and its conduction-band bottom 0.47 eV above r²SCAN's, whose gap is 2.36 eV with the supercell's settings. Unless it is said below, a deep level stays put while those edges move, so its depth changes by that edge's shift.", "At a charge of +2, its 6 nearest Sc (at first 2.72 Å away) move about 0.15 Å outwards, and its 6 nearest O (at first 3.09 Å away) move about 0.1 Å inwards. At a charge of +1, with one unpaired electron and 76% of the atoms' spin on six Sc, its 6 nearest Sc (at first 2.72 Å away) move about 0.05 Å outwards, and its 6 nearest O (at first 3.09 Å away) move about 0.05 Å inwards. At a charge of 0, its 6 nearest Sc (at first 2.72 Å away) move by under 0.05 Å on average, and its 6 nearest O (at first 3.09 Å away) move about 0.05 Å inwards.", "At a charge of +1 the defect can capture a hole from the valence-band top, which frees 1.66 eV. The atoms then move, by 1.6 amu^½ Å in mass-weighted distance, and give 0.68 eV to phonons, so the emission peaks at 0.99 eV. Of that relaxation, 0.21 eV is the correction for the cell's size, mostly for the ions' polarisation beyond it. The motion and its forces are only those within the cell. By the forces that set off that motion, the phonons' mean energy is 53 meV, and so the Huang–Rhys factor is 13. That makes the band 0.44 eV wide at half its height in the cold, and 0.51 eV at 300 K. The two states' parabolas cross 0.36 eV up, which is the classical barrier to capture without light. Any error in HSE06's gap passes into these energies. Stiff modes rule the phonons' mean energy, so the Huang–Rhys factor is a lower bound. In our tests in GaN, this method's emission peaks were 0.15 to 0.9 eV too low.", "No run was made at a negative charge, since the search stops where PBEsol shows no level of the defect's own for more electrons, so such a state isn't ruled out.", "O₂ is taken as no richer than at 1000 K and 1 bar, and all else is at 0 K. With the Fermi level less than 1.29 eV above the valence-band top its energy is below zero, so it would form until it had pushed the Fermi level back.", "HSE06 often makes so wide a gap too narrow, by a few tenths of an eV or, in the widest, by over 2 eV, so levels may lie further from one edge or both than is given, and one just inside the true gap may be missed. The edges' error also passes into the formation energies of charged states, and of those with a shallow or localised carrier."]}, "run_times": {"this_property": ["Our DFT code, r²SCAN single point (10 atoms, 98 k-points): 7 s on 4 vCPUs (AMD EPYC).", "Our DFT code, HSE06 single point with band energies (10 atoms, 98 k-points, bands at 1 k-point): 37 s on 16 vCPUs (AMD EPYC).", "Our DFT code, r²SCAN single point with band energies (10 atoms, 192 k-points, bands at 4 k-points): 7 s on 4 vCPUs (AMD EPYC).", "Our DFT code, r²SCAN DFPT Γ-point phonons, permittivity and Born charges with their ground state (10 atoms, 98 k-points, further k-points of its own for the field's response): 21 s on 16 vCPUs (AMD EPYC).", "pydefect, finite-size charge corrections, 7 runs: 2 to 3 s each on 4 vCPUs, summing to 19 s.", "Its runs, timed or not, include those on the perfect crystal, and any on an element, but not those behind its hull of competing phases."]}}